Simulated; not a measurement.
{"formula": "Ga2AlCrO6", "space_group": "R3", "property": "orbital make-up of the electronic states", "method": {"name": "r²SCAN+U (U = 1 eV on Cr), with Löwdin's projections of the states", "program": "our DFT code", "known_error": "In our tests on eleven compounds of Cr to Ni, VASP's U, which acts on other orbitals than our DFT code's, gave the d states 1 to 9 points more of the valence edge, in one made the lowest empty state another band's, and moved the d states' centre up by up to 0.4 eV and the anion's p down by up to 0.6 in the five where those were compared, while another choice of orbitals often changes a share by 10 to 60% of itself."}, "notes": ["Our DFT code projects the states on free atoms' orbitals, made orthogonal by Löwdin's method, and our own script averages over energy, so counts and shares are approximate.", "A shell's centre is the mean energy of the middle 80% of its filled states, over all its element's atoms, and its marks are the means around their 10% and 90% points. Its count includes its share of the bonds, so a formally empty shell has one too.", "What a shell has below the lowest energy that is counted, as in the 2s bands of N, O and F, is left out, so its count can be short.", "Energies are from the valence-band top, and states are counted down to −12 eV, or −17 for Ga 4s. A shell may have gaps between its marks, so its centre is a mean and needn't be a level. Weight in a distant band can pull a mark far out, and the centre too.", "The U lowers the filled states of the shell that it acts on and raises the empty ones, so these figures depend on its size.", "The shares of the highest filled and the lowest empty state are means over any states that are degenerate with them. Those within 0.3 eV can differ, since a flatter band nearby can outweigh that state.", "The rest of the states lies in shells that aren't named, such as most elements' outer s, or in no orbital, as between the atoms. At the lowest empty state it is so large that the named shells are a poor description. Most metals' empty p shells aren't projected on, so their neighbours' counts and shares take in part of that weight.", "The remaining notes are on the crystal's structure and ground state.", "In our tests on oxides, the gap in r²SCAN with a U missed measured ones by 0.5 eV on average, and was about as often too wide as too narrow.", "r²SCAN+U can choose the wrong magnetic order, or give one to a crystal that really has none."], "values": {"filled_shells": {"Ga 4s": {"electrons_per_atom": 0.5, "centre_eV": -6.39, "lower_mark_eV": -7.7, "upper_mark_eV": -2.9}, "Ga 4p": {"electrons_per_atom": 0.7, "centre_eV": -4.44, "lower_mark_eV": -6.4, "upper_mark_eV": -2.1}, "Al 3p": {"electrons_per_atom": 0.6, "centre_eV": -4.49, "lower_mark_eV": -6.3, "upper_mark_eV": -2.2}, "Cr 3d": {"electrons_per_atom": 4.1, "centre_eV": -1.9, "lower_mark_eV": -5.4, "upper_mark_eV": -0.1}, "O 2p": {"electrons_per_atom": 5.0, "centre_eV": -3.3, "lower_mark_eV": -6.2, "upper_mark_eV": -1.4}}, "shares_within_0.3_eV_of_the_valence_band_top_percent": {"Cr 3d": 59, "O 2p": 36, "Ga 4p": 1, "Ga 4s": 1, "the rest": 2}, "shares_within_0.3_eV_of_the_conduction_band_bottom_percent": {"Cr 3d": 66, "O 2p": 21, "Ga 4s": 1, "Ga 4p": 1, "Al 3p": 1, "the rest": 10}, "shares_of_the_highest_filled_state_percent": {"Cr 3d": 56, "O 2p": 40, "Ga 4p": 1, "Ga 4s": 1, "the rest": 2}, "shares_of_the_lowest_empty_state_percent": {"Ga 4s": 40, "O 2p": 9, "Cr 3d": 3, "Al 3p": 1, "the rest": 47}}, "structure": {"cell": {"a": 4.935, "c": 13.35}, "sites": [["Ga", "3a", 0, 0, 0], ["Ga", "3a", 0, 0, 0.4992], ["Al", "3a", 0, 0, 0.2069], ["Cr", "3a", 0, 0, 0.7055], ["O", "9b", 0.0292, 0.3488, 0.2741], ["O", "9b", 0.0373, 0.6712, 0.7772]], "relaxed_in": "r²SCAN+U (U = 1 eV on Cr)", "starting_structure": "a calculated one from the Alexandria database"}, "ground_state": {"method": "r²SCAN+U", "program": "our DFT code", "energy_above_hull_meV_per_atom": 20, "magnetic_order": "antiferromagnetic"}, "run_times": {"this_property": ["Our DFT code, r²SCAN+U single point with density of states (20 atoms, 108 k-points, 1,183-point k-mesh for the density of states, spin-polarised): 2.2 min on 16 vCPUs (AMD EPYC)."]}}